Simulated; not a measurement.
{"title": "The binding of Ti–B pairs in Al", "host": {"structure": "face-centred cubic", "space_group": "Fm-3m (225)", "sites_in_the_supercell": 108, "its_shortest_side_Å": 12.0}, "method": "Plane-wave PAW DFT in VASP 6.6.1, at 0 K and with no zero-point energy, in one periodic supercell of the ideal crystal. The learned potential PET-MAD proposed starts, and r²SCAN relaxed them. PBEsol and RPBE are single points on those structures, scaled to each one's own volume, and might themselves prefer others. r²SCAN is corrected to a denser k-mesh, on which the other two ran self-consistently. All three share r²SCAN's correction for elastic images. Relaxations were at a fixed lattice, at 420 eV on a 2×2×2 shifted mesh. The pairs' began shaken, and any symmetry that they nearly ended with was then made exact. The guests' values are from final single points at 500 eV, on a 4×4×4 shifted mesh in r²SCAN, with Gaussian smearing of 0.2 eV extrapolated to none. The denser mesh is 6×6×6 shifted, with r²SCAN's density held, so VASP warns of its stress and forces, which aren't used. The potential relaxed 33 placings of the pair, and r²SCAN 3 of those: the nearest few, and the potential's lowest. So a lower form, or a bound one further apart, can have been missed. Sites are compared without the correction for images, with a replaced atom going to the bulk. Alone, Ti was first relaxed without spin, and then given a starting moment in the final point. No lone moment over 0.15 μB lasted, and the pairs ran without spin. A run with spin began with a few cycles of PBEsol+U, which aren't meant to converge, so that its moments started full. No value has a U.", "definitions": "A binding energy is the total energy of the two lone guests' cells, less that of the pair's cell and the perfect one, so it's positive where they attract. It's corrected for each cell's elastic energy with its periodic images, by point dipoles in an anisotropic continuum, from r²SCAN's stresses and stiffness in all three methods. Each guest is on the site that r²SCAN found lowest for it alone, of those listed as tried, and may shift in a pair. Only the lowest place of each sort is given, and another, such as a second kind of void, can lie within 0.03 eV. The host lacks only the atoms that the guests replace. No further vacancy, antisite or third guest takes part, and nothing precipitates, though any of those may lie far lower. Spins are collinear, with no spin–orbit coupling. A relaxation volume is that by which the free crystal would swell, and a moment is that in the atom's own sphere. A guest's neighbours are the host's atoms up to 0.35 Å beyond its nearest. A lone guest's offset of under 0.1 Å from its site may only be left from a shaken start.", "lab_check": "Pairs of a substitutional and an interstitial guest missed our mark against measurements. For O with Ti, V and Ta in Nb, r²SCAN binds too weakly by 0.19, 0.14 and 0.24 eV (27, 25 and 80%), so its mean error is 37% of their mean binding, where the mark was 30%. The signs and the order are right. Those measurements (Lauf and Altstetter, Acta Metall. 27, 1979) rest on a model of trapping in alloys of a few per cent. No other host, and no interstitial but O, was checked.", "known_errors": "The cell's size is probably the largest error. Going from 108 to 256 atoms moved r²SCAN's binding energy of the closest pair by 0.004 eV (2%) for Al–Al in Cu and 0.005 (10%) for Cu–Cu in Al, but by 0.08 (48%) for Ti–O in Al, whose greatest fell by 0.06 (60%). So one of under about 0.1 eV may be the cell's, even where the methods agree. Relaxing at the coarser settings can leave 0.02 eV, which is 20% of a weak binding of 0.1 eV. In five cases, denser meshes moved r²SCAN's by up to 0.024 eV (at most 14% of a case's largest), and the other two methods', with the shared correction, by up to 0.04 (at most 42%). In two, a higher cutoff with harder datasets moved them by up to 0.008 eV (5%). Those tests moved a lone guest's relaxation volume by up to 1.3 Å³ (20%). A harder search with the same potential, from another seed, found no lower pair in 6 of 6 cases. All these tests were in Al or Cu, but for one of the self-consistent mesh in Mo. Halving the smearing moves a binding energy by 0.005 eV on average (5% of a weak one), and by up to 0.025. No second code has repeated these values.", "host's_volume_per_atom_Å³": {"r²SCAN": 15.85, "PBEsol": 16.19, "RPBE": 16.76}, "lone_guests_in_r²SCAN": {"Ti": {"site": "in place of Al", "neighbours_Å": "12 Al at 2.80", "off_its_site_Å": 0.0, "Bader_charge": 0.92, "moment_μB": 0.0, "relaxation_volume_Å³": 0.8, "principal_elastic_dipoles_eV": [0.5, 0.5, 0.5]}, "B": {"site": "between the sites", "other_sites_tried_eV_above_it": {"off-centre in a vacancy of Al": 0.66}, "neighbours_Å": "6 Al at 2.12", "Bader_charge": -3.61, "relaxation_volume_Å³": 11.0, "principal_elastic_dipoles_eV": [6.4, 6.4, 6.4]}}, "pairs": [{"distance_Å": 2.18, "binding_energy_eV": {"r²SCAN": 0.313, "PBEsol": 0.297, "RPBE": 0.284}, "of_which_the_corrections_eV": {"for_images": 0.003, "r²SCAN's_to_the_densest_mesh": -0.107}, "r²SCAN": {"shared_neighbours": 4, "host's_largest_move_Å": 0.26, "Ti": {"neighbours_Å": "4 Al at 2.82, 4 Al at 2.84, 4 Al at 2.87", "off_its_site_Å": 0.02, "Bader_charge": 1.03}, "B": {"neighbours_Å": "1 Al at 2.05, 4 Al at 2.13", "Bader_charge": -3.33}}}, {"distance_Å": 3.18, "binding_energy_eV": {"r²SCAN": -0.191, "PBEsol": -0.214, "RPBE": -0.206}, "of_which_the_corrections_eV": {"for_images": 0.002, "r²SCAN's_to_the_densest_mesh": -0.06}, "r²SCAN": {"shared_neighbours": 3, "host's_largest_move_Å": 0.23, "Ti": {"neighbours_Å": "6 Al at 2.82, 6 Al at 2.83", "off_its_site_Å": 0.07, "Bader_charge": 0.94}, "B": {"neighbours_Å": "3 Al at 2.11, 3 Al at 2.17", "Bader_charge": -3.57}}}, {"distance_Å": 4.46, "binding_energy_eV": {"r²SCAN": 0.112, "PBEsol": 0.1, "RPBE": 0.093}, "of_which_the_corrections_eV": {"for_images": 0.0, "r²SCAN's_to_the_densest_mesh": -0.061}, "r²SCAN": {"shared_neighbours": 1, "host's_largest_move_Å": 0.14, "Ti": {"neighbours_Å": "1 Al at 2.73, 8 Al at 2.80, 1 Al at 2.81, 2 Al at 2.82", "off_its_site_Å": 0.02, "Bader_charge": 0.92}, "B": {"neighbours_Å": "5 Al at 2.12, 1 Al at 2.13", "Bader_charge": -3.62}}}], "greatest_binding_energy_of_these_eV": {"r²SCAN": 0.313, "PBEsol": 0.297, "RPBE": 0.284}, "the_methods'_agreement": {"the_closest_form": "attracts in r²SCAN, PBEsol and RPBE", "each_method's_lowest_form": "attracts in r²SCAN, PBEsol and RPBE", "methods_that_prefer_another_form_than_r²SCAN's_by_over_0.02_eV": "none"}, "pairing_constant": {"about": "The number of pairs over the product of the lone guests' numbers, all three counted per host atom, in a dilute solution at equilibrium. It's summed over the listed forms that bind, each by its number of orientations, and has no vibrational or magnetic entropy, so it's good only to an order of magnitude at best. It's less sure where a lone guest rattles on its site, as F does in Cu, whose 24 orientations could as well count as one. The guests may not move fast enough to reach it.", "log10_at_100_°C": {"r²SCAN": 5.0, "PBEsol": 4.8, "RPBE": 4.6}, "log10_at_400_°C": {"r²SCAN": 3.2, "PBEsol": 3.1, "RPBE": 3.0}}, "atoms_near_r²SCAN's_lowest_pair_Å": "Ti 0.00 0.00 0.00; B 0.00 0.00 -2.18; Al 0.00 0.00 -4.23; Al 2.12 0.00 -1.94; Al -2.12 0.00 -1.94; Al 0.00 2.12 -1.94; Al 0.00 -2.12 -1.94; Al 1.98 0.00 2.01; Al -1.98 0.00 2.01; Al 0.00 1.98 2.01; Al 0.00 -1.98 2.01; Al 2.01 2.01 0.05; Al -2.01 2.01 0.05; Al 2.01 -2.01 0.05; Al -2.01 -2.01 0.05; Al 2.02 2.02 -3.99; Al -2.02 2.02 -3.99; Al 2.02 -2.02 -3.99; Al -2.02 -2.02 -3.99", "doubts": ["Some of these results are doubtful; see the notes after them."], "notes_on_the_results": {"doubts": ["r²SCAN's binding energy is still +0.11 eV in the farthest form, so further shells, and the guests' periodic images, may matter too.", "At 4.46 Å, the correction to the densest mesh is over half the size of r²SCAN's binding energy, and a denser one could change it again. The methods share that mesh, so their agreement doesn't test it."]}, "run_times": ["a reference's energy against its size, by r²SCAN in VASP (1 atoms): 53 s on 32 vCPUs (AMD EPYC).", "a reference's energy against its size, by PBEsol in VASP (1 atoms): 31 s on 32 vCPUs (AMD EPYC).", "a reference's energy against its size, by RPBE in VASP (1 atoms): 35 s on 32 vCPUs (AMD EPYC).", "a relaxation by r²SCAN at the quick settings, in VASP, 10 runs (108 to 109 atoms): 159 to 1,277 s each on 32 vCPUs (AMD EPYC, Intel Xeon).", "the strained host, for its stiffness, by r²SCAN in VASP, 6 runs (1 atoms): 191 to 357 s each on 32 vCPUs (AMD EPYC).", "tests of the perfect cell for a distortion and a moment, by r²SCAN in VASP (108 atoms): 1,274 s on 32 vCPUs (AMD EPYC).", "a single point by r²SCAN at the final settings, and on a denser mesh with its density held, in VASP, 7 runs (108 to 109 atoms): 632 to 3,914 s each on 32 vCPUs (AMD EPYC, Intel Xeon).", "a search with the learned potential PET-MAD, 6 runs: 35 to 180 s each on 8 vCPUs (AMD EPYC, Intel Xeon).", "a single point by PBEsol at the final settings, in VASP, 6 runs (108 to 109 atoms): 220 to 1,357 s each on 32 vCPUs (AMD EPYC, Intel Xeon).", "a single point by RPBE at the final settings, in VASP, 6 runs (108 to 109 atoms): 330 to 2,480 s each on 32 vCPUs (AMD EPYC, Intel Xeon)."]}